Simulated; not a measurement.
{"formula": "MgCuP", "space_group": "Pnma", "property": "point defect", "of": {"defect": "Cu vacancy"}, "method": {"name": "r²SCAN supercell at one k-point, searched from several starting structures in PBEsol, corrected for its size, and set against HSE06's band edges", "program": "VASP 6.6.1, with our DFT code for the band edges and the permittivity, and pydefect 0.10.1 for the correction", "known_error": "This sort of defect wasn't checked systematically, but donors' levels deeper than 0.1 eV were 0.4 eV from measured ones on average, and anion vacancies' 0.6 eV; formation energies were 0.5 eV off for Schottky and Frenkel pairs, nearly all in halides, and a like calculation of neutral oxygen vacancies was 0.8 eV off."}, "notes": ["Charges from +1 to −1 were calculated, in a supercell of 48 atoms whose images lie 9.6 Å apart. There, at one mean-value k-point, away from Γ, VASP relaxed seven defect structures with PBEsol, and then, with r²SCAN, the best at each charge that the defect held. A relaxation stops, often at its first step in the second functional, once it is predicted to gain under 4 meV more in the first or 8 meV in the second, and that gain is counted. One that runs out of steps may have up to 50 meV left. The size correction (after Kumagai and Oba) uses a static permittivity of 20 to 23 by axis.", "Aligned by the mean electrostatic potential, HSE06's valence-band top lies 0.41 eV below r²SCAN's, and its conduction-band bottom 0.12 eV below r²SCAN's, whose gap is 0.21 eV with the supercell's settings. Unless it is said below, a deep level stays put while those edges move, so its depth changes by that edge's shift."], "caution": "The crystal's structure or ground state is in some doubt; see the notes after the results.", "values": {"host_band_gap_eV": 0.49, "stable_charges": [0, -1], "transition_levels": [{"charges": "0/-1", "above_valence_band_eV": 0.01, "below_conduction_band_eV": 0.48, "kind": "shallow acceptor"}], "formation_energy_with_fermi_level_at_valence_band_top_eV": {"0": 0.36, "-1": 0.37}, "formation_energy_with_fermi_level_in_mid_gap_eV": 0.12, "growth_for_these_energies": {"favours_the_defect": "most", "chemical_potentials_from_elements_at_0_K_eV": {"Cu": -0.09}, "in_equilibrium_with": ["solid Mg₃P₂ from the Materials Project", "solid CuP₂ from the Materials Project"]}, "opposite_growth": {"chemical_potentials_from_elements_at_0_K_eV": {"Cu": 0.0}, "in_equilibrium_with": ["elemental Cu"], "adds_to_formation_energy_eV": 0.09}}, "structure": {"cell": {"a": 6.494, "b": 3.824, "c": 7.089}, "sites": [["Mg", "4c", 0.0311, 0.25, 0.1802], ["Cu", "4c", 0.1253, 0.25, 0.5615], ["P", "4c", 0.2537, 0.25, 0.8785]], "relaxed_in": "r²SCAN", "starting_structure": "a calculated one from the Materials Project"}, "ground_state": {"method": "r²SCAN", "program": "our DFT code", "energy_above_hull_meV_per_atom": 0, "magnetic_order": "none"}, "notes_on_the_results": {"notes": ["The level (0/−1) is shallow: no deeper state of its hole was found by a search that began in PBEsol, and a hydrogen-like model with a calculated band mass of 0.4 free-electron masses binds it by roughly 0.012 eV.", "At a charge of −1, its 4 nearest P (at first 2.40 to 2.45 Å away) move by under 0.05 Å on average, its 2 nearest Cu (at first 2.66 Å away) move by under 0.05 Å on average, and its 3 nearest Mg (at first 2.77 to 2.84 Å away) move about 0.1 Å inwards.", "With the Fermi level less than 0.13 eV below the conduction-band bottom its energy is below zero, so it would form until it had pushed the Fermi level back.", "The remaining notes are on the crystal's structure and ground state.", "In r²SCAN, a gap as narrow as this crystal's is often half the real one, or less."]}, "run_times": {"this_property": ["Our DFT code, r²SCAN single point (12 atoms, 54 k-points): 8 s on 4 vCPUs (AMD EPYC).", "Our DFT code, HSE06 single point with band energies (12 atoms, 108 k-points, bands at 3 k-points): 89 s on 16 vCPUs (AMD EPYC).", "Our DFT code, r²SCAN single point with band energies (12 atoms, 108 k-points, bands at 4 k-points): 9 s on 4 vCPUs (AMD EPYC).", "Our DFT code, r²SCAN DFPT Γ-point phonons, permittivity and Born charges with their ground state (12 atoms, 128 k-points, 432-point k-mesh for the density and further k-points of its own for the field's response): 1.9 min on 16 vCPUs (AMD EPYC).", "pydefect, finite-size charge corrections, 6 runs: 2 to 3 s each on 4 vCPUs, summing to 15 s.", "Its runs, timed or not, include those on the perfect crystal, and any on an element, but not those behind its hull of competing phases."]}}